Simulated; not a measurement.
{"formula": "NaCuHfSe3", "space_group": "Pnma", "property": "band gap under pressure", "method": {"name": "r²SCAN, from cells of slightly less and more volume with the shape and atoms relaxed, at 0 K", "program": "dft", "known_error": "In our tests of r²SCAN on nine mostly stiff crystals without moments, the gap's dE/d ln V was on average 1.0 eV from the measured one and its dE/dP 7 meV per GPa, though a soft crystal's error per GPa can be many times that."}, "notes": ["The slopes leave out spin–orbit coupling, which can change them.", "The remaining notes are on the crystal's structure and ground state.", "r²SCAN puts Cu's and Ag's filled d levels too high, so such a compound's gap is typically 0.6 to 1.1 eV too narrow, and can close."], "caution": "Some of these results are doubtful; see the notes after them.", "structure": {"cell": {"a": 13.584, "b": 3.828, "c": 10.272}, "sites": [["Na", "4c", 0.2273, 0.25, 0.0441], ["Cu", "4c", 0.4928, 0.25, 0.5897], ["Hf", "4c", 0.0097, 0.25, 0.3222], ["Se", "4c", 0.1025, 0.25, 0.5636], ["Se", "4c", 0.3641, 0.25, 0.7529], ["Se", "4c", 0.3951, 0.25, 0.3803]], "relaxed_in": "r²SCAN", "starting_structure": "a measured one from the Crystallography Open Database"}, "values": {"gap_slope_with_pressure_meV_per_GPa": -23.9, "gap_slope_with_log_volume_eV": 0.84, "least_direct_gap_slope_with_log_volume_eV": 0.84, "hydrostatic_bulk_modulus_GPa": 35.1}, "ground_state": {"method": "r²SCAN", "program": "dft", "energy_above_hull_meV_per_atom": 0, "band_gap_eV": 0.59, "band_gap_with_spin_orbit_eV": 0.58, "magnetic_order": "none"}, "notes_on_the_results": {"notes": ["With 2% less and more volume (steps of 0.02 in ln V), and the shape and atoms relaxed, the pressure changes by +0.74 and −0.66 GPa, which is a bulk modulus of 35.1 GPa. Each 1% of volume changes a by 0.65%, b by 0.17% and c by 0.18%.", "The r²SCAN gap changes by −16 meV when squeezed and by +18 meV when stretched, so dE/d ln V is 0.84 eV and dE/dP is −23.9 meV per GPa.", "The gap stays direct, so the least direct gap has nearly the same slope.", "A slope of under 1 eV in the volume is within the method's error, so even its sign is unsure."]}, "run_times": {"this_property": ["r²SCAN relaxation in a fixed cell, 6 runs (24 atoms, 84 k-points): from 28 s (3 steps) to 1.8 min (6 steps) on 16 vCPUs (Intel Xeon), summing to 5.8 min.", "r²SCAN single point with band energies, 3 runs (24 atoms, 48 k-points): from 18 s (bands at 24 k-points) to 26 s (bands at 28 k-points) on 16 vCPUs (Intel Xeon), summing to 67 s.", "Together these used 1.8 vCPU-hours."]}}